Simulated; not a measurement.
{"material": "amorphous Si₀.₇Nb₀.₃O₂.₁₅ on 4H-SiC", "family": "amorphous insulators on GaN and silicon carbide", "design": {"channel": "4H-SiC", "host": "Si", "guest": "Nb", "share": 0.3, "nitrogen": 0}, "what": "one cell of amorphous Si₀.₇Nb₀.₃O₂.₁₅", "formula": "Nb10O73Si24", "method": "Quenched from the melt with the learned potential PET-MAD, which also gave the vibrations, and relaxed with its cell in r²SCAN (our DFT code). The gap with vibrations is from one snapshot, so its difference from the gap at rest is noisy. A gap is at Γ. It passes over one filled level for every 20 anions, and up to as many empty ones that are spread over fewer than ten atoms. The optical permittivity is from r²SCAN in VASP.", "check_against_measurements": {"summary": "Barriers for holes were compared with 18 photoemission values from three groups, mostly of simple oxides on GaN. A change of insulator within one group's values was 0.63 eV off, against 1.03 eV for predicting no change, but among the metal oxides alone it was hardly better than predicting no change. Barriers for electrons failed the same check (1.6 eV off, no better than no change), and oxynitrides, the interface's own dipole and the other properties are unchecked.", "properties": {"barrier for holes": {"bar": "missed, with an error in a change of 0.63 eV, where 0.5 was allowed and predicting no change gives 1.03", "least_change_taken_as_resolved": "0.65 eV"}}, "failed": {"barrier for electrons": "an error in a change of 1.63 eV, against a bar of 0.50 and 1.60 for predicting no change"}}, "known_limit": "Against 12 measured cases on GaN and SiC, ten of this method's conduction edges were within about 0.8 eV, as often high as low. MgO's was about 3 eV too low, and that of an oxide of Al and Ti 1.5 eV too high. So a change in the barrier for electrons between insulators was no better than predicting none.", "caveats": ["By our own rule, a cell is partly crystallised if its cations' strongest Bragg peak is over half a perfect crystal's. Glassy ones have 0.15 to 0.4 of it, and some lie between.", "The hybrid's gaps of these glasses can miss those of real films by about 2 eV either way. Silica's is 9.9 eV against a measured 8.9 (Afanas'ev and Stesmans, 2000), and MgO's barriers on GaN are 2.3 eV for holes and 0.1 for electrons, against a measured 1.2 and 2.8 (Supardan and colleagues, 2019)."], "quench_ps": 13.8, "partly_crystallised": false, "density_g_cm3": 2.33, "optical_permittivity_zz": 2.391, "gap_ev": {"r2scan": 4.215, "hse06": 5.363, "dielectric_dependent_pbe0": 7.814, "dielectric_dependent_pbe0_with_vibrations": 7.571}, "cations": {"Nb": {"anions_around": 5.0, "median_bond_angstrom": 1.926}, "Si": {"anions_around": 4.0, "median_bond_angstrom": 1.621}}, "largest_force_left_ev_angstrom": 0.027, "structure_from_learned_potential": {"lattice_angstrom": [[12.427, 0.0, 0.0], [0.0, 12.427, 0.0], [0.0, 0.0, 12.427]], "sites_fractional": [["O", 0.4407, 0.7436, 0.8143], ["O", 0.1739, 0.7445, 0.1998], ["O", 0.0038, 0.7925, 0.297], ["O", 0.1532, 0.26, 0.7558], ["O", 0.4458, 0.0089, 0.2867], ["O", 0.5491, 0.6433, 0.3043], ["O", 0.7338, 0.0929, 0.6228], ["O", 0.6626, 0.4215, 0.7098], ["Si", 0.3604, 0.81, 0.5091], ["O", 0.5017, 0.203, 0.2155], ["Si", 0.4726, 0.2533, 0.7908], ["O", 0.8868, 0.4106, 0.2824], ["O", 0.0546, 0.9626, 0.4687], ["Si", 0.5615, 0.518, 0.9955], ["Si", 0.2496, 0.1706, 0.7749], ["O", 0.3837, 0.0868, 0.0833], ["Nb", 0.3487, 0.483, 0.1333], ["O", 0.3672, 0.6575, 0.2114], ["O", 0.3604, 0.2184, 0.7289], ["O", 0.3917, 0.7623, 0.3923], ["Nb", 0.0424, 0.0902, 0.6806], ["Si", 0.4092, 0.1112, 0.2088], ["Si", 0.0864, 0.693, 0.2845], ["O", 0.7834, 0.386, 0.1037], ["O", 0.1503, 0.4763, 0.7536], ["O", 0.9811, 0.1252, 0.8085], ["Si", 0.4622, 0.0167, 0.4186], ["O", 0.0365, 0.0077, 0.1225], ["O", 0.6117, 0.5879, 0.0946], ["O", 0.0356, 0.5827, 0.2435], ["Nb", 0.0169, 0.1561, 0.1589], ["O", 0.5738, 0.2128, 0.7224], ["O", 0.1919, 0.0735, 0.7045], ["O", 0.8436, 0.2513, 0.7253], ["Si", 0.7975, 0.0717, 0.2661], ["O", 0.6623, 0.21, 0.0753], ["Nb", 0.4287, 0.8272, 0.943], ["O", 0.9952, 0.3679, 0.8477], ["O", 0.1412, 0.6694, 0.4024], ["Nb", 0.0375, 0.4256, 0.2596], ["O", 0.5458, 0.813, 0.0108], ["O", 0.4097, 0.133, 0.4488], ["O", 0.4831, 0.4696, 0.2107], ["Si", 0.7019, 0.3222, 0.0237], ["Si", 0.1291, 0.7214, 0.5221], ["Nb", 0.2579, 0.4516, 0.4139], ["Nb", 0.9036, 0.2514, 0.8744], ["O", 0.1267, 0.6304, 0.6132], ["O", 0.426, 0.7495, 0.6037], ["O", 0.0155, 0.1482, 0.5412], ["Si", 0.2117, 0.5472, 0.6647], ["O", 0.6704, 0.0838, 0.2417], ["Si", 0.4226, 0.67, 0.7077], ["Si", 0.0705, 0.0877, 0.4311], ["O", 0.4667, 0.1905, 0.9076], ["O", 0.8641, 0.155, 0.1933], ["O", 0.2323, 0.801, 0.5358], ["O", 0.2532, 0.4714, 0.2609], ["O", 0.692, 0.2939, 0.2687], ["O", 0.1049, 0.4343, 0.3986], ["O", 0.6968, 0.5007, 0.2665], ["O", 0.7623, 0.299, 0.9114], ["Si", 0.5882, 0.5518, 0.2191], ["Nb", 0.9583, 0.888, 0.1839], ["O", 0.3053, 0.6155, 0.7216], ["O", 0.0119, 0.7764, 0.5392], ["O", 0.3755, 0.5557, 0.4058], ["O", 0.4768, 0.3846, 0.7993], ["O", 0.8294, 0.9478, 0.2438], ["O", 0.2455, 0.5845, 0.0735], ["Nb", 0.7051, 0.2769, 0.6639], ["Si", 0.3011, 0.1825, 0.3953], ["O", 0.8412, 0.9088, 0.5166], ["O", 0.9437, 0.2031, 0.0084], ["O", 0.1884, 0.3645, 0.9309], ["O", 0.3055, 0.3101, 0.419], ["O", 0.0518, 0.273, 0.255], ["O", 0.3006, 0.3461, 0.095], ["O", 0.2539, 0.4728, 0.5676], ["Si", 0.1751, 0.3305, 0.0559], ["O", 0.9246, 0.8086, 0.0779], ["O", 0.707, 0.2886, 0.5263], ["Si", 0.9694, 0.8973, 0.5418], ["O", 0.4323, 0.5246, 0.0078], ["Si", 0.4221, 0.6527, 0.3327], ["O", 0.3158, 0.7858, 0.0427], ["O", 0.1395, 0.2077, 0.0769], ["O", 0.9858, 0.9525, 0.6627], ["O", 0.028, 0.0845, 0.3108], ["O", 0.3957, 0.934, 0.4942], ["Si", 0.2717, 0.6993, 0.1282], ["Si", 0.767, 0.3962, 0.2339], ["Si", 0.6303, 0.2007, 0.2011], ["Si", 0.3857, 0.0975, 0.9527], ["O", 0.194, 0.1278, 0.4434], ["Nb", 0.7339, 0.0219, 0.5023], ["O", 0.2693, 0.1284, 0.8968], ["O", 0.3026, 0.1601, 0.2664], ["O", 0.589, 0.0032, 0.454], ["O", 0.5085, 0.5734, 0.6922], ["O", 0.4144, 0.9774, 0.9096], ["O", 0.0918, 0.4135, 0.1126], ["Si", 0.5633, 0.481, 0.7674], ["O", 0.5983, 0.549, 0.875], ["Si", 0.1232, 0.3716, 0.821], ["O", 0.8074, 0.0975, 0.3963], ["O", 0.5952, 0.3927, 0.0089]]}, "structure_after_r2scan": {"lattice_angstrom": [[12.918, -0.024, 0.015], [-0.024, 12.247, 0.416], [0.015, 0.416, 12.499]], "sites_fractional": [["O", 0.4114, 0.7524, 0.7982], ["O", 0.1681, 0.7013, 0.1884], ["O", 0.9906, 0.7651, 0.2469], ["O", 0.1665, 0.2693, 0.7851], ["O", 0.4626, 0.015, 0.3006], ["O", 0.542, 0.6257, 0.3015], ["O", 0.7255, 0.1186, 0.615], ["O", 0.6485, 0.4339, 0.7112], ["Si", 0.3594, 0.8011, 0.4857], ["O", 0.524, 0.2011, 0.1989], ["Si", 0.4765, 0.2558, 0.8068], ["O", 0.8789, 0.3933, 0.3077], ["O", 0.019, 0.0286, 0.4344], ["Si", 0.5694, 0.5193, 0.0015], ["Si", 0.2607, 0.181, 0.802], ["O", 0.3923, 0.0807, 0.1015], ["Nb", 0.363, 0.4543, 0.1331], ["O", 0.3687, 0.6504, 0.2041], ["O", 0.3652, 0.2315, 0.7502], ["O", 0.4058, 0.7658, 0.373], ["Nb", 0.0745, 0.0995, 0.6865], ["Si", 0.4277, 0.1175, 0.2177], ["Si", 0.0701, 0.6646, 0.2654], ["O", 0.7864, 0.4, 0.118], ["O", 0.1319, 0.4839, 0.7467], ["O", 0.9787, 0.1408, 0.7795], ["Si", 0.4734, 0.0136, 0.4311], ["O", 0.044, 0.0052, 0.1459], ["O", 0.617, 0.5824, 0.101], ["O", 0.0233, 0.5459, 0.243], ["Nb", 0.991, 0.1505, 0.103], ["O", 0.5673, 0.2216, 0.7273], ["O", 0.2122, 0.0816, 0.7363], ["O", 0.8216, 0.2722, 0.719], ["Si", 0.7896, 0.0385, 0.2816], ["O", 0.6943, 0.2118, 0.0758], ["Nb", 0.4102, 0.8147, 0.9353], ["O", 0.9941, 0.3619, 0.8402], ["O", 0.1129, 0.662, 0.3892], ["Nb", 0.0249, 0.385, 0.27], ["O", 0.5218, 0.775, 0.9968], ["O", 0.4205, 0.1273, 0.4638], ["O", 0.4948, 0.4469, 0.2098], ["Si", 0.7212, 0.336, 0.0314], ["Si", 0.1244, 0.7326, 0.4932], ["Nb", 0.2604, 0.443, 0.4172], ["Nb", 0.8914, 0.2578, 0.8488], ["O", 0.1218, 0.6524, 0.6015], ["O", 0.4059, 0.7308, 0.5873], ["O", 0.0654, 0.1843, 0.5584], ["Si", 0.1956, 0.5567, 0.6558], ["O", 0.6752, 0.0644, 0.2361], ["Si", 0.4008, 0.6674, 0.7042], ["Si", 0.0855, 0.144, 0.4345], ["O", 0.4782, 0.1802, 0.92], ["O", 0.876, 0.0805, 0.1963], ["O", 0.2337, 0.7987, 0.4871], ["O", 0.2955, 0.4393, 0.2687], ["O", 0.7049, 0.2734, 0.2711], ["O", 0.1215, 0.4207, 0.3855], ["O", 0.6913, 0.4852, 0.28], ["O", 0.7865, 0.3303, 0.9214], ["Si", 0.5881, 0.5361, 0.2239], ["Nb", 0.9344, 0.9017, 0.1898], ["O", 0.289, 0.6096, 0.7199], ["O", 0.0279, 0.8174, 0.4971], ["O", 0.3626, 0.563, 0.4077], ["O", 0.4836, 0.3857, 0.8225], ["O", 0.8209, 0.912, 0.3005], ["O", 0.2587, 0.5532, 0.0763], ["Nb", 0.6837, 0.2949, 0.6559], ["Si", 0.3181, 0.181, 0.4065], ["O", 0.8551, 0.9326, 0.5422], ["O", 0.9164, 0.1588, 0.9734], ["O", 0.1626, 0.3943, 0.9477], ["O", 0.311, 0.3015, 0.4507], ["O", 0.9639, 0.2787, 0.1628], ["O", 0.3059, 0.3251, 0.0793], ["O", 0.2345, 0.4816, 0.5635], ["Si", 0.1797, 0.324, 0.062], ["O", 0.8759, 0.8749, 0.0729], ["O", 0.6752, 0.3212, 0.5207], ["Si", 0.9801, 0.933, 0.5236], ["O", 0.4451, 0.5173, 0.0121], ["Si", 0.4206, 0.6486, 0.3239], ["O", 0.2997, 0.7642, 0.0292], ["O", 0.1263, 0.2047, 0.057], ["O", 0.0315, 0.9669, 0.6384], ["O", 0.0494, 0.2331, 0.3455], ["O", 0.4012, 0.9237, 0.4936], ["Si", 0.2696, 0.6721, 0.1235], ["Si", 0.7683, 0.3885, 0.2481], ["Si", 0.6478, 0.1893, 0.1957], ["Si", 0.3936, 0.0924, 0.972], ["O", 0.2092, 0.1166, 0.4332], ["Nb", 0.7338, 0.0249, 0.5166], ["O", 0.2821, 0.1369, 0.9242], ["O", 0.3354, 0.1802, 0.2774], ["O", 0.5939, 0.9974, 0.4714], ["O", 0.4905, 0.576, 0.7061], ["O", 0.4105, 0.9719, 0.9285], ["O", 0.1284, 0.383, 0.1608], ["Si", 0.5575, 0.4889, 0.7791], ["O", 0.6002, 0.557, 0.8781], ["Si", 0.1189, 0.3814, 0.8303], ["O", 0.7912, 0.0983, 0.397], ["O", 0.6115, 0.3938, 0.0122]]}, "run_times": ["r²SCAN and HSE06 on the channel's crystal in our DFT code (8 atoms): 8 s on 16 vCPUs (Intel Xeon).", "melt, quench and vibrations of the glass with PET-MAD, 6 runs (107 atoms): 1,964 to 2,079 s each on 4 vCPUs (AMD EPYC).", "r²SCAN relaxation of the glass in our DFT code, 6 runs (107 atoms): 195 to 845 s each on 16 vCPUs (AMD EPYC).", "levels of the glass in our DFT code, once with HSE06 and twice with dielectric-dependent PBE0, 6 runs (107 atoms): 280 to 565 s each on 16 vCPUs (AMD EPYC, Intel Xeon).", "melt and quench of the insulator on the channel with PET-MAD, 10 runs (284 atoms): 806 to 1,575 s each on 16 vCPUs (AMD EPYC, Intel Xeon).", "r²SCAN relaxation of the stack in our DFT code, 10 runs (380 atoms): 199 to 353 s each on 16 vCPUs (AMD EPYC, Intel Xeon)."]}